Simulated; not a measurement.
{"formula": "CsTaCl6", "space_group": "C2/c", "property": "relaxed structure and formation energy", "method": {"name": "r²SCAN+rVV10", "program": "dft"}, "notes": ["A learned potential took the relaxation's first steps, and DFT finished it. No distortion of lower symmetry was looked for, except any that an order of spins or orbitals brings, so the crystal may be unstable against one.", "The values with spin–orbit coupling rest on a further run, with no atom moved. All the others leave it out.", "The hull is built from a list of measured and predicted phases of these elements, in the same method. Most of those were relaxed by a learned potential and then loosely by DFT, which in a few left the potential's cell as it was.", "In our tests the cohesive energies of 22 transition metals missed by 0.4 eV per atom on average, and a compound carries its elements' errors in proportion.", "A label such as Cl1 counts that element's sites, in the structure's order.", "The formation energy is relative to bcc Cs, bcc Ta and Cl₂ molecules.", "Our list of phases has no other structure of this formula, so none was compared.", "The relaxed crystal is itself among the listed phases, one from the Materials Project.", "The gap of a halide in r²SCAN+rVV10 is typically 25 to 35% too narrow, by our tests."], "structure": {"cell": {"a": 12.087, "b": 6.236, "c": 12.196, "beta": 101.45}, "sites": [["Cs", "4e", 0, 0.1069, 0.25], ["Ta", "4c", 0.25, 0.25, 0], ["Cl", "8f", 0.08, 0.3933, 0.897], ["Cl", "8f", 0.1513, 0.058, 0.538], ["Cl", "8f", 0.2148, 0.4156, 0.1636]], "relaxed_in": "r²SCAN+rVV10", "before_relaxation": {"source": "a calculated one from the Materials Project", "space_group": "C2/c", "cell": {"a": 12.297, "b": 6.462, "c": 12.443, "beta": 102.17}, "sites": [["Cs", "4e", 0, 0.1158, 0.25], ["Ta", "4c", 0.25, 0.25, 0], ["Cl", "8f", 0.0812, 0.3821, 0.8955], ["Cl", "8f", 0.1545, 0.0476, 0.5395], ["Cl", "8f", 0.2145, 0.4145, 0.1587]]}}, "values": {"formation_energy_eV_per_atom": -1.925, "energy_above_hull_meV_per_atom": 0, "cohesive_energy_eV_per_atom": 4.05, "band_gap_eV": 3.17, "gap_is_direct": false, "least_direct_gap_eV": 3.18, "density_g_per_cm3": 3.88, "volume_Å3_per_atom": 28.16, "magnetic_order": "none", "formation_energy_with_spin_orbit_eV_per_atom": -1.923, "band_gap_with_spin_orbit_eV": 3.08, "least_direct_gap_with_spin_orbit_eV": 3.1, "dimensions_of_bonding": 3, "is_polar": false, "nearest_neighbours_Å": {"Ta–Cl": 2.36, "Cs–Cl": 3.56}, "neighbours": {"Cs": "12 Cl at 3.56 to 3.64 Å [CsCl₁₂ anticuboctahedron]", "Ta": "6 Cl at 2.36 Å [TaCl₆ octahedron]", "Cl1": "1 Ta at 2.36 Å and 2 Cs at 3.63 Å", "Cl2": "1 Ta at 2.36 Å and 2 Cs at 3.60 and 3.64 Å", "Cl3": "1 Ta at 2.36 Å and 2 Cs at 3.56 and 3.60 Å"}, "lowest_mixture_of_other_formulas": [{"formula": "TaCl5", "space_group": "C2/m", "share_of_atoms": 0.5, "formation_energy_eV_per_atom": -1.654, "structure_is_from": "the Materials Project"}, {"formula": "Cs3TaCl8", "space_group": "P6_3mc", "share_of_atoms": 0.5, "formation_energy_eV_per_atom": -2.016, "structure_is_from": "Alexandria"}], "energy_above_that_mixture_meV_per_atom": -90}, "measured": ["Measured on CsTaCl6 (phase not stated): formation enthalpy -1410 kJ/mol, or -1.8267 eV/atom (single crystal, 298 K).", "Measured on CsTaCl6 (phase not stated): formation enthalpy -1410 kJ/mol (single crystal, 298 K)."], "notes_on_the_results": {"notes": ["No moments survive from a start with parallel spins.", "The band gap is indirect, from a point near k = (0, 0.15, 0) to the zone-boundary point k = (0.5, 0.5, −0.5). The least direct gap lies at the zone-boundary point k = (0.5, 0.5, −0.5). Here k is in the reciprocal axes of the conventional cell."], "on_the_method": {"known_error": "On compounds with a large volume per atom in our tests, it missed measured formation enthalpies by 0.06 eV per atom and volumes by 1.7% on average. Its competing phases and elements may have used any of our builds. Put on one zero, their energies agreed within 0.13 meV per atom in nine of ten, but about one magnetic run in fifty ended in another state."}}, "run_times": {"relaxation_and_ground_state": ["The learned potential PET-MAD, first guess at the structure, which DFT may not use (16 atoms): 13 s on 4 vCPUs (Intel Xeon).", "r²SCAN+rVV10 single point, 2 runs (16 atoms): 4 s (24 k-points, spin-polarised) and 9 s (100 k-points) on 16 vCPUs.", "r²SCAN+rVV10 single point (16 atoms, 16 k-points): 5 s on 4 vCPUs (AMD EPYC).", "r²SCAN+rVV10 relaxation (16 atoms, 24 k-points, 5 steps): 6 s on 16 vCPUs (AMD EPYC).", "r²SCAN+rVV10 single point with band energies, 2 runs (16 atoms, 24 k-points): 8 s (bands at 66 k-points) and 10 s (bands at 18 k-points) on 16 vCPUs.", "r²SCAN+rVV10+SOC single point with band energies (16 atoms, 16 k-points, bands at 10 k-points): 14 s on 16 vCPUs (Intel Xeon).", "Together these used 15 vCPU-minutes."]}}